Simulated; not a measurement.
{"formula": "RbAl(SO4)2", "space_group": "P-3m1", "property": "dielectric response", "method": {"name": "r²SCAN perturbation theory, at 0 K", "program": "dft", "known_error": "In our tests against measurements, in r²SCAN, electronic permittivities of main-group and closed-shell compounds were typically 4% too high (65 crystals)."}, "notes": ["The indices and the reflectance, at normal incidence, hold well below the gap and above the vibrations, and the polarisability is by Clausius and Mossotti's relation. A single permittivity is a mean over directions, and the single index and the reflectance follow from the mean electronic permittivity. The principal indices are listed lowest first, and the birefringence is their spread.", "Tensors have x along a and y in the plane of a and b, and a Born tensor is that of the atom at its site's listed position, with a row for each direction of the field. An element's sites are numbered in the structure's order.", "The listed frequencies are harmonic, at Γ and transverse, with each degenerate set given once, and a negative one is imaginary. Stability away from Γ wasn't calculated.", "The remaining notes are on the crystal's structure and ground state.", "The gap in r²SCAN is typically 20 to 30% too narrow, by our tests."], "caution": "Some of these results are doubtful; see the notes after them.", "values": {"static_permittivity": null, "electronic_permittivity": 2.26, "ionic_permittivity": null, "refractive_index": 1.5, "principal_refractive_indices": [1.5, 1.507, 1.507], "birefringence": 0.007, "reflectance_below_the_gap": 0.041, "electronic_polarisability_Å3_per_formula_unit": 12.2, "static_permittivity_tensor": null, "electronic_permittivity_tensor": [[2.27, 0, 0], [0, 2.27, 0], [0, 0, 2.25]], "born_charges_e": [{"site": "Rb", "mean": 1.25, "tensor": [[1.22, 0, 0], [0, 1.22, 0], [0, 0, 1.3]]}, {"site": "Al", "mean": 3.65, "tensor": [[3.85, 0, 0], [0, 3.85, 0], [0, 0, 3.25]]}, {"site": "S", "mean": 3.68, "tensor": [[3.76, 0, 0], [0, 3.76, 0], [0, 0, 3.51]]}, {"site": "O1", "mean": -1.26, "tensor": [[-0.94, 0, 0], [0, -0.94, 0], [0, 0, -1.91]]}, {"site": "O2", "mean": -1.62, "tensor": [[-2.21, 0.74, 0.64], [0.74, -1.36, -0.37], [0.59, -0.34, -1.29]]}], "infrared_active_frequencies_cm-1": [78, 88, 179, 353, 420, 482, 573, 666, 1118, 1150, 1225], "permittivity_that_each_adds": null, "other_optical_frequencies_cm-1": [-139, -95, 116, 187, 256, 458, 597, 630, 1101, 1122, 1314], "highest_polar_longitudinal_frequency_cm-1": 1315}, "structure": {"cell": {"a": 4.993, "c": 7.994}, "sites": [["Rb", "1a", 0, 0, 0], ["Al", "1b", 0, 0, 0.5], ["S", "2d", "1/3", "2/3", 0.297], ["O", "2d", "1/3", "2/3", 0.1159], ["O", "6i", 0.1727, 0.8273, 0.359]], "relaxed_in": "r²SCAN", "starting_structure": "a calculated one from the Materials Cloud three-dimensional crystals database, as copied in the data set Massive Atomic Diversity"}, "ground_state": {"method": "r²SCAN", "program": "dft", "energy_above_hull_meV_per_atom": 35, "magnetic_order": "none"}, "notes_on_the_results": {"notes": ["The static permittivity is too unsure to count as a result. A vibration at Γ is imaginary, at 139i cm⁻¹, so in r²SCAN the crystal would distort, unless zero-point motion or heat holds it. The ions' response holds only at a minimum. Moving the atoms along the vibration at 139i cm⁻¹ would lower the space group to P-3. As calculated, the static permittivity would be 6.15 in the plane of a and b and 5.18 along c, with a mean of 5.83.", "The lowest optical vibration's kinetic energy is 100% O, and the highest one's 57% O and 43% S.", "By site, the lowest vibration's kinetic energy is 100% O2.", "The structure's symmetry forbids piezoelectricity.", "The remaining notes are on the crystal's structure and ground state.", "The crystal lies 35 meV per atom above another structure of this formula, one from OQMD in space group P-3."]}, "run_times": {"this_property": ["r²SCAN DFPT Γ-point phonons, permittivity and Born charges with their ground state (12 atoms, 75 k-points, further k-points of its own for the field's response): 18 s on 16 vCPUs (AMD EPYC)."]}}